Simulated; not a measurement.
{"formula": "LaGeO3Cl", "space_group": "C2/m", "property": "electric field gradients and quadrupole couplings", "method": {"name": "r²SCAN", "program": "dft", "known_error": "In our tests on 74 crystals, 83 quadrupole couplings of various elements lay typically 10% from the measured ones, and within 25% four times in five, though small ones can be far off."}, "notes": ["The gradients are for atoms at rest. Vzz is the tensor's principal value of largest size. A coupling is the size of eQVzz/h, for the isotope's tabulated quadrupole moment Q (Stone, IAEA, INDC(NDS)-0833, 2021). A site's number counts its element's sites in the structure's order.", "The remaining notes are on the crystal's structure and ground state.", "The gap in r²SCAN is typically 20 to 30% too narrow, by our tests."], "caution": "Some of these results are doubtful; see the notes after them.", "values": {"sites": {"La": {"Vzz_1e21_V_per_m2": -13.2, "asymmetry": 0.35, "isotope": "139La", "quadrupole_coupling_size_MHz": 65.9, "highest_NQR_line_MHz": 13.9}, "Ge": {"Vzz_1e21_V_per_m2": 13.0, "asymmetry": 0.22, "isotope": "73Ge", "quadrupole_coupling_size_MHz": 61.5, "highest_NQR_line_MHz": 10.2}, "O1": {"Vzz_1e21_V_per_m2": -8.74, "asymmetry": 0.18, "isotope": "17O", "quadrupole_coupling_size_MHz": 5.41, "highest_NQR_line_MHz": 1.61}, "O2": {"Vzz_1e21_V_per_m2": 7.35, "asymmetry": 0.01, "isotope": "17O", "quadrupole_coupling_size_MHz": 4.55, "highest_NQR_line_MHz": 1.36}, "O3": {"Vzz_1e21_V_per_m2": -7.37, "asymmetry": 0.95, "isotope": "17O", "quadrupole_coupling_size_MHz": 4.56, "highest_NQR_line_MHz": 1.22}, "Cl": {"Vzz_1e21_V_per_m2": -1.02, "asymmetry": 0.92, "Vzz_axis": "along b", "isotope": "35Cl", "quadrupole_coupling_size_MHz": 2.02, "highest_NQR_line_MHz": 1.14}}}, "structure": {"cell": {"a": 9.488, "b": 4.008, "c": 10.577, "beta": 105.13}, "sites": [["La", "4i", 0.2156, 0, 0.2131], ["Ge", "4i", 0.3725, 0, 0.5487], ["O", "4i", 0.1717, 0, 0.4531], ["O", "4i", 0.3466, 0, 0.7142], ["O", "4i", 0.4259, 0, 0.3895], ["Cl", "4i", 0.1143, 0, 0.9041]], "relaxed_in": "r²SCAN", "starting_structure": "a calculated one, made by putting other elements into a structure from the Materials Project or the Crystallography Open Database and relaxing it with the learned potential PET-OMat"}, "ground_state": {"method": "r²SCAN", "program": "dft", "energy_above_hull_meV_per_atom": 60, "magnetic_order": "none"}, "notes_on_the_results": {"notes": ["By Löwdin's projections, Cl's p orbital along the axis of Vzz holds 1.85 electrons, and the two across it 1.82 each on average. These counts move charge from anions to cations, so they compare only between sites with like neighbours, and to about 0.03 electron. In our tests an imbalance of under 0.2 electron followed the gradient poorly.", "Where the asymmetry is near 1, Vzz's sign and axis say little."]}, "run_times": {"this_property": ["r²SCAN single point with electric field gradients (12 atoms, 200 k-points): 23 s on 4 vCPUs (Intel Xeon).", "r²SCAN single point (12 atoms, 200 k-points): 26 s on 4 vCPUs (Intel Xeon).", "Together these used 3.3 vCPU-minutes."]}}